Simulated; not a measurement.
{"formula": "Y3Ge6N11", "space_group": "P4bm", "property": "Raman spectrum", "method": {"name": "harmonic modes at Γ, from force constants, Born charges and Raman tensors by perturbation theory in r²SCAN, with Placzek's formula for a powder's areas at 532 nm and 300 K, off resonance", "program": "The DFT code, with our own scripts for the modes, their symmetries and their areas", "known_error": "In our tests on 40 insulators, half of 110 measured Raman lines were met within 1.4%, and nine in ten within 7%; none of those crystals had an imaginary mode at Γ."}, "notes": ["Strongest means of largest area. Widths aren't calculated, and a narrow line may stand taller.", "A mode whose frequency is imaginary or zero has no Raman strength.", "Only a few kinds of bond are examined in naming a mode's motion, so it may also stretch others.", "A negative frequency is an imaginary one.", "Stability away from Γ wasn't calculated.", "The remaining notes are on the crystal's structure and ground state.", "The gap in r²SCAN is typically 20 to 30% too narrow, by our tests."], "caution": "Some of these results are doubtful; see the notes after them.", "structure": {"cell": {"a": 10.261, "c": 5.107}, "sites": [["Y", "2a", 0, 0, 0], ["Y", "4c", 0.1824, 0.6824, 0.0075], ["Ge", "4c", 0.379, 0.879, 0.0792], ["Ge", "8d", 0.0799, 0.2071, 0.5624], ["N", "2b", 0.5, 0, 0.1345], ["N", "4c", 0.3506, 0.8506, 0.726], ["N", "8d", 0.0795, 0.8165, 0.7082], ["N", "8d", 0.0857, 0.2123, 0.2026]], "relaxed_in": "r²SCAN", "starting_structure": "a calculated one from the Materials Project"}, "values": {"lines_allowed_by_symmetry": 74, "strongest_line_cm-1": null, "strongest_line_percent_of_area": null, "strongest_line_efficiency_1e-9_per_cm_per_sr": null, "total_efficiency_1e-9_per_cm_per_sr": null, "lines": [{"frequency_cm-1": -150, "symmetry": "E", "area_percent_of_strongest": null, "kinetic_energy_and_motion": "N 92%"}, {"frequency_cm-1": 66, "symmetry": "B1", "area_percent_of_strongest": null, "kinetic_energy_and_motion": "Y 65%, N 23%"}, {"frequency_cm-1": 70, "symmetry": "E", "area_percent_of_strongest": null, "kinetic_energy_and_motion": "Y 70%, Ge 17%"}, {"frequency_cm-1": 78, "symmetry": "B2", "area_percent_of_strongest": null, "kinetic_energy_and_motion": "Y 76%"}, {"frequency_cm-1": 94, "symmetry": "A1", "area_percent_of_strongest": null, "kinetic_energy_and_motion": "Ge 46%, Y 30%, N 25%"}, {"frequency_cm-1": 99, "symmetry": "E", "area_percent_of_strongest": null, "kinetic_energy_and_motion": "Y 46%, Ge 41%"}, {"frequency_cm-1": 117, "symmetry": "E", "area_percent_of_strongest": null, "kinetic_energy_and_motion": "Y 52%, Ge 30%, N 18%"}, {"frequency_cm-1": 130, "symmetry": "B2", "area_percent_of_strongest": null, "kinetic_energy_and_motion": "Ge 80%, N 17%"}, {"frequency_cm-1": 130, "symmetry": "A1", "area_percent_of_strongest": null, "kinetic_energy_and_motion": "Y 82%"}, {"frequency_cm-1": 133, "symmetry": "B1", "area_percent_of_strongest": null, "kinetic_energy_and_motion": "Ge 77%, N 22%"}, {"frequency_cm-1": 146, "symmetry": "A1", "area_percent_of_strongest": null, "kinetic_energy_and_motion": "Y 58%, Ge 32%"}, {"frequency_cm-1": 148, "symmetry": "E", "area_percent_of_strongest": null, "kinetic_energy_and_motion": "Y 46%, Ge 44%"}, {"frequency_cm-1": 158, "symmetry": "E", "area_percent_of_strongest": null, "kinetic_energy_and_motion": "Y 63%, Ge 27%"}, {"frequency_cm-1": 169, "symmetry": "B1", "area_percent_of_strongest": null, "kinetic_energy_and_motion": "N 53%, Ge 24%, Y 23%"}, {"frequency_cm-1": 169, "symmetry": "E", "area_percent_of_strongest": null, "kinetic_energy_and_motion": "Y 48%, Ge 36%, N 16%"}, {"frequency_cm-1": 170, "symmetry": "B2", "area_percent_of_strongest": null, "kinetic_energy_and_motion": "Y 52%, N 33%"}, {"frequency_cm-1": 174, "symmetry": "A1", "area_percent_of_strongest": null, "kinetic_energy_and_motion": "Y 67%, Ge 29%"}, {"frequency_cm-1": 177, "symmetry": "E", "area_percent_of_strongest": null, "kinetic_energy_and_motion": "Y 43%, Ge 37%, N 20%"}, {"frequency_cm-1": 189, "symmetry": "B2", "area_percent_of_strongest": null, "kinetic_energy_and_motion": "Y 41%, N 37%, Ge 22%"}, {"frequency_cm-1": 197, "symmetry": "E", "area_percent_of_strongest": null, "kinetic_energy_and_motion": "Ge 64%, Y 19%, N 17%"}, {"frequency_cm-1": 218, "symmetry": "B1", "area_percent_of_strongest": null, "kinetic_energy_and_motion": "Ge 56%, N 42%"}, {"frequency_cm-1": 222, "symmetry": "A1", "area_percent_of_strongest": null, "kinetic_energy_and_motion": "N 78%, Ge 17%"}, {"frequency_cm-1": 222, "symmetry": "E", "area_percent_of_strongest": null, "kinetic_energy_and_motion": "Ge 67%, N 25%"}, {"frequency_cm-1": 227, "symmetry": "B2", "area_percent_of_strongest": null, "kinetic_energy_and_motion": "N 47%, Ge 38%, Y 15%"}, {"frequency_cm-1": 245, "symmetry": "B1", "area_percent_of_strongest": null, "kinetic_energy_and_motion": "Ge 71%, N 27%"}, {"frequency_cm-1": 249, "symmetry": "E", "area_percent_of_strongest": null, "kinetic_energy_and_motion": "Ge 50%, Y 29%, N 21%"}, {"frequency_cm-1": 257, "symmetry": "B2", "area_percent_of_strongest": null, "kinetic_energy_and_motion": "N 61%, Ge 38%"}, {"frequency_cm-1": 264, "symmetry": "B1", "area_percent_of_strongest": null, "kinetic_energy_and_motion": "Ge 75%, N 25%"}, {"frequency_cm-1": 266, "symmetry": "E", "area_percent_of_strongest": null, "kinetic_energy_and_motion": "N 55%, Ge 44%"}, {"frequency_cm-1": 279, "symmetry": "E", "area_percent_of_strongest": null, "kinetic_energy_and_motion": "Ge 61%, N 27%"}, {"frequency_cm-1": 292, "symmetry": "A1", "area_percent_of_strongest": null, "kinetic_energy_and_motion": "N 79%"}, {"frequency_cm-1": 297, "symmetry": "B2", "area_percent_of_strongest": null, "kinetic_energy_and_motion": "N 49%, Ge 43%"}, {"frequency_cm-1": 304, "symmetry": "A1", "area_percent_of_strongest": null, "kinetic_energy_and_motion": "Ge 55%, N 43%"}, {"frequency_cm-1": 304, "symmetry": "E", "area_percent_of_strongest": null, "kinetic_energy_and_motion": "N 65%, Ge 26%"}, {"frequency_cm-1": 319, "symmetry": "A1", "area_percent_of_strongest": null, "kinetic_energy_and_motion": "Ge 60%, N 28%"}, {"frequency_cm-1": 322, "symmetry": "E", "area_percent_of_strongest": null, "kinetic_energy_and_motion": "N 55%, Ge 42%"}, {"frequency_cm-1": 323, "symmetry": "B2", "area_percent_of_strongest": null, "kinetic_energy_and_motion": "Ge 67%, N 32%"}, {"frequency_cm-1": 330, "symmetry": "E", "area_percent_of_strongest": null, "kinetic_energy_and_motion": "Ge 52%, N 47%"}, {"frequency_cm-1": 350, "symmetry": "B2", "area_percent_of_strongest": null, "kinetic_energy_and_motion": "Ge 66%, N 33%"}, {"frequency_cm-1": 355, "symmetry": "E", "area_percent_of_strongest": null, "kinetic_energy_and_motion": "N 68%, Ge 26%"}, {"frequency_cm-1": 368, "symmetry": "E", "area_percent_of_strongest": null, "kinetic_energy_and_motion": "Ge 74%, N 24%"}, {"frequency_cm-1": 372, "symmetry": "B1", "area_percent_of_strongest": null, "kinetic_energy_and_motion": "N 60%, Ge 34%"}, {"frequency_cm-1": 373, "symmetry": "A1", "area_percent_of_strongest": null, "kinetic_energy_and_motion": "Ge 54%, N 45%"}, {"frequency_cm-1": 391, "symmetry": "B2", "area_percent_of_strongest": null, "kinetic_energy_and_motion": "Ge 56%, N 42%"}, {"frequency_cm-1": 417, "symmetry": "A1", "area_percent_of_strongest": null, "kinetic_energy_and_motion": "Ge 67%, N 28%"}, {"frequency_cm-1": 421, "symmetry": "E", "area_percent_of_strongest": null, "kinetic_energy_and_motion": "N 86%"}, {"frequency_cm-1": 441, "symmetry": "B2", "area_percent_of_strongest": null, "kinetic_energy_and_motion": "N 80%, Ge 20%"}, {"frequency_cm-1": 444, "symmetry": "A1", "area_percent_of_strongest": null, "kinetic_energy_and_motion": "N 72%, Ge 27%"}, {"frequency_cm-1": 554, "symmetry": "B1", "area_percent_of_strongest": null, "kinetic_energy_and_motion": "N 83%, Ge 17%; stretches Ge–N"}, {"frequency_cm-1": 566, "symmetry": "B1", "area_percent_of_strongest": null, "kinetic_energy_and_motion": "N 86%; stretches Ge–N"}, {"frequency_cm-1": 566, "symmetry": "E", "area_percent_of_strongest": null, "kinetic_energy_and_motion": "N 87%; stretches Ge–N"}, {"frequency_cm-1": 589, "symmetry": "E", "area_percent_of_strongest": null, "kinetic_energy_and_motion": "N 83%, Ge 16%; stretches Ge–N"}, {"frequency_cm-1": 601, "symmetry": "E", "area_percent_of_strongest": null, "kinetic_energy_and_motion": "N 85%; stretches Ge–N"}, {"frequency_cm-1": 602, "symmetry": "B2", "area_percent_of_strongest": null, "kinetic_energy_and_motion": "N 85%; stretches Ge–N"}, {"frequency_cm-1": 609, "symmetry": "E", "area_percent_of_strongest": null, "kinetic_energy_and_motion": "N 91%; stretches Ge–N"}, {"frequency_cm-1": 622, "symmetry": "A1", "area_percent_of_strongest": null, "kinetic_energy_and_motion": "N 91%; stretches Ge–N"}, {"frequency_cm-1": 635, "symmetry": "B2", "area_percent_of_strongest": null, "kinetic_energy_and_motion": "N 86%; stretches Ge–N"}, {"frequency_cm-1": 639, "symmetry": "A1", "area_percent_of_strongest": null, "kinetic_energy_and_motion": "N 88%; stretches Ge–N"}, {"frequency_cm-1": 728, "symmetry": "B1", "area_percent_of_strongest": null, "kinetic_energy_and_motion": "N 92%; stretches Ge–N"}, {"frequency_cm-1": 742, "symmetry": "E", "area_percent_of_strongest": null, "kinetic_energy_and_motion": "N 91%; stretches Ge–N"}, {"frequency_cm-1": 746, "symmetry": "B2", "area_percent_of_strongest": null, "kinetic_energy_and_motion": "N 92%; stretches Ge–N"}, {"frequency_cm-1": 750, "symmetry": "E", "area_percent_of_strongest": null, "kinetic_energy_and_motion": "N 93%; stretches Ge–N"}, {"frequency_cm-1": 754, "symmetry": "A1", "area_percent_of_strongest": null, "kinetic_energy_and_motion": "N 92%; stretches Ge–N"}, {"frequency_cm-1": 787, "symmetry": "B1", "area_percent_of_strongest": null, "kinetic_energy_and_motion": "N 92%; stretches Ge–N"}, {"frequency_cm-1": 794, "symmetry": "E", "area_percent_of_strongest": null, "kinetic_energy_and_motion": "N 94%; stretches Ge–N"}, {"frequency_cm-1": 815, "symmetry": "A1", "area_percent_of_strongest": null, "kinetic_energy_and_motion": "N 95%; stretches Ge–N"}, {"frequency_cm-1": 816, "symmetry": "E", "area_percent_of_strongest": null, "kinetic_energy_and_motion": "N 95%; stretches Ge–N"}, {"frequency_cm-1": 826, "symmetry": "B2", "area_percent_of_strongest": null, "kinetic_energy_and_motion": "N 96%; stretches Ge–N"}, {"frequency_cm-1": 847, "symmetry": "A1", "area_percent_of_strongest": null, "kinetic_energy_and_motion": "N 94%; stretches Ge–N"}, {"frequency_cm-1": 889, "symmetry": "E", "area_percent_of_strongest": null, "kinetic_energy_and_motion": "N 94%; stretches Ge–N"}, {"frequency_cm-1": 901, "symmetry": "E", "area_percent_of_strongest": null, "kinetic_energy_and_motion": "N 95%; stretches Ge–N"}, {"frequency_cm-1": 917, "symmetry": "B1", "area_percent_of_strongest": null, "kinetic_energy_and_motion": "N 97%; stretches Ge–N"}, {"frequency_cm-1": 920, "symmetry": "B2", "area_percent_of_strongest": null, "kinetic_energy_and_motion": "N 94%; stretches Ge–N"}, {"frequency_cm-1": 1030, "symmetry": "E", "area_percent_of_strongest": null, "kinetic_energy_and_motion": "N 93%; stretches Ge–N"}], "optical_modes_by_where_symmetry_allows_them": {"Raman": "12B1 + 16B2", "Raman and infrared": "16A1 + 30E", "neither Raman nor infrared": "13A2"}, "mean_electronic_permittivity": 5.35}, "ground_state": {"method": "r²SCAN", "program": "dft", "energy_above_hull_meV_per_atom": 34, "magnetic_order": "none"}, "notes_on_the_results": {"notes": ["By the unsettled areas, the line of largest area above 50 cm⁻¹, at 130 cm⁻¹ and of symmetry A1, has an efficiency of 161 × 10⁻⁹ per cm and steradian, and 14% of the area of all the transverse lines above 50 cm⁻¹. Together, they have 1182 × 10⁻⁹ per cm and steradian.", "The line at 222 cm⁻¹ is 93% as strong as the strongest, so a small error could make them change places.", "No strongest line or area counts as a value, since the structure is unstable as calculated.", "In the vibration at 130 cm⁻¹, with the largest move of an atom taken as 0.1 Å, the first-order changes of length include −0.01 to +0.02 Å for Ge–N (1.78 to 1.86 Å long, and changing most at 1.78) and −0.10 to +0.03 Å for Y–N (2.31 to 2.73 Å long, and changing most at 2.73).", "For the three strongest lines by the unsettled areas, the sites with at least 15% of the kinetic energy are: Y2 (79%) in the A1 line at 130 cm⁻¹; N1 (58%) in the A1 line at 222 cm⁻¹; N4 (82%) in the A1 line at 639 cm⁻¹. An element's sites are numbered in the structure's order.", "An imaginary frequency means that in r²SCAN the crystal would distort along that vibration. Moving the atoms along the vibration at 150i cm⁻¹ would lower the space group to Cm or Pc, or further, depending on how its components are combined.", "Polar modes are given at their transverse frequencies, with only the Raman area that is scattered within about 15 cm⁻¹ of those. Their longitudinal and oblique waves scatter at other frequencies, up to 1046 cm⁻¹, and are left out of the lines, the total and the shares."]}, "run_times": {"this_property": ["r²SCAN DFPT Γ-point phonons, permittivity and Born charges with their ground state (40 atoms, 24 k-points, further k-points of its own for the field's response): 8 s on one H100 GPU.", "r²SCAN DFPT Raman tensors and χ⁽²⁾ with their ground state (40 atoms, 12 k-points, 16-point k-mesh for the density and further k-points of its own for the field's response): 4.3 min on 16 vCPUs (AMD EPYC).", "Together these used 69 vCPU-minutes and 8 s of an H100."]}}